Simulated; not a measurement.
{"formula": "La2Mg3Zn", "space_group": "R-3m", "property": "electric field gradients and quadrupole couplings", "method": {"name": "r²SCAN", "program": "dft", "known_error": "In our tests on 74 crystals, 83 quadrupole couplings of various elements lay typically 10% from the measured ones, and within 25% four times in five, though small ones can be far off."}, "notes": ["The gradients are for atoms at rest. Vzz is the tensor's principal value of largest size. A coupling is the size of eQVzz/h, for the isotope's tabulated quadrupole moment Q (Stone, IAEA, INDC(NDS)-0833, 2021)."], "caution": "Some of these results are doubtful; see the notes after them.", "structure": {"cell": {"a": 6.027, "c": 14.918}, "sites": [["La", "6c", 0, 0, 0.371], ["Mg", "9d", 0.5, 0, 0.5], ["Zn", "3a", 0, 0, 0]], "relaxed_in": "r²SCAN", "starting_structure": "a calculated one from the Alexandria database"}, "values": {"sites": {"La": {"Vzz_1e21_V_per_m2": -4.04, "asymmetry": 0.0, "Vzz_axis": "along c (towards a neighbouring La)", "isotope": "139La", "quadrupole_coupling_size_MHz": 20.1, "highest_NQR_line_MHz": 4.31}, "Mg": {"Vzz_1e21_V_per_m2": 0.81, "asymmetry": 0.19, "isotope": "25Mg", "quadrupole_coupling_size_MHz": 3.91, "highest_NQR_line_MHz": 1.16}, "Zn": {"Vzz_1e21_V_per_m2": 3.23, "asymmetry": 0.0, "isotope": "67Zn", "quadrupole_coupling_size_MHz": 9.54, "highest_NQR_line_MHz": 2.86}}}, "ground_state": {"method": "r²SCAN", "program": "dft", "energy_above_hull_meV_per_atom": 30, "magnetic_order": "none"}, "notes_on_the_results": {"notes": ["At Mg and Zn, a coarser mesh of k-points may change the gradient by up to a quarter, or by 0.04 × 10²¹ V/m² where it is small."]}, "run_times": {"this_property": ["r²SCAN single point with electric field gradients (6 atoms, 14×14×14 k-mesh): 12 s on 16 vCPUs (AMD EPYC).", "r²SCAN single point with electric field gradients (6 atoms, 11×11×11 k-mesh): 23 s on 4 vCPUs (AMD EPYC).", "Together these used 4.7 vCPU-minutes."]}}